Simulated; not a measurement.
{"material": "amorphous Ta₇₇La₂₃ oxide", "family": "optical oxide films and glasses", "design": {"base": "Ta", "second": "La", "second_percent": 23, "third": null, "third_percent": 0, "fourth": null, "fourth_percent": 0}, "nominal_atomic_percent": {"La": 7.03, "O": 69.42, "Ta": 23.55}, "method": "One cell of this glass, which learned potentials quenched from the melt and DFT then relaxed. One cell's values scatter about the glass's. Springs kept the hot anions from pairing. So fast a quench leaves more disorder than a real glass has, and the composition may really crystallise or unmix. VASP then calculated the cells in r²SCAN+rVV10 at one k-point, without spin. A learned potential proposes how the ions follow a strain or a field, and directions in which it slides are pinned. That can leave one cell's modulus a fifth too high. The moduli are Voigt's averages, an upper bound. Neighbours are counted within 1.32 times the cation's usual distance to its three nearest anions, and their means are over the cations. The mean bond length averages each kind of bond's median. The formation energy is from the elements' crystals and molecules, with no correction. The electrons' responses are plain r²SCAN's. The spectrum is of independent electrons on a finer mesh, with the empty bands raised by HSE06's shift. Tauc's line is fitted where α is 30,000 to 200,000 per cm, and no gap is given where it ends well below the cells' lowest transitions. The index is at 633 nm, from ε∞ in a finite field, with that spectrum's dispersion.", "check_against_measurements": {"summary": "Against measurements on dense films and bulk glasses of oxides and oxynitrides, this method's mean error, and its root-mean-square error in a change, were: density 1% low and 5% (45 cases); Young's modulus 18% low and 21% (29 cases); index 1% high and 3% (34 cases); dielectric constant κ 3% low and 37% (76 cases); Tauc gap 13% low and 23% (31 cases, and 1 with no value). Over amorphous materials of all sorts, they were 1% high and 2% for 50 bond lengths, and 1% high and 13% for 53 coordination numbers. No formation energy or thermal conductivity was compared.", "properties": {"density": {"bar": "met", "least_change_taken_as_resolved": "12%"}, "Young's modulus": {"bar": "missed, with an error in a change of 21% (23% among films), against a bar of 11% and 64% for predicting no change", "least_change_taken_as_resolved": "26%"}, "refractive index": {"bar": "missed, with an error in a change of 4.1% among films, against a bar of 3.5% and 19% for predicting no change", "least_change_taken_as_resolved": "7%"}, "dielectric constant κ": {"bar": "missed, with an error in a change of 37% (45% among films), against a bar of 15% and 90% for predicting no change", "least_change_taken_as_resolved": "57%"}, "Tauc gap": {"bar": "missed, with an error in a change of 23%, against a bar of 9% and 39% for predicting no change", "least_change_taken_as_resolved": "26%"}, "mean bond length": {"bar": "missed, with an error in a change of 2.7% among films, against a bar of 2% and 22% for predicting no change", "least_change_taken_as_resolved": "4%"}, "mean coordination number": {"bar": "missed, with an error in a change of 13% (15% among films), against a bar of 10% and 69% for predicting no change", "least_change_taken_as_resolved": "17%"}}}, "atoms_in_the_cell": {"La": 7, "O": 68, "Ta": 23}, "density_g_per_cm3": 7.155, "youngs_modulus_gpa": 72.365, "mean_coordination": 6.167, "mean_bond_length_angstrom": 2.139, "formation_energy_ev_per_atom": -3.213, "bulk_modulus_gpa": 66.032, "shear_modulus_gpa": 27.466, "failures": [], "structure_from_the_learned_potential": {"cubic_cell_side_angstrom": 11.323, "positions_angstrom": {"La": [[6.088, 7.292, 7.814], [1.432, 6.677, 0.041], [4.44, 2.409, 5.282], [3.775, 10.113, 6.751], [8.235, 10.209, 3.097], [0.582, 8.546, 4.101], [8.461, 1.282, 10.333]], "O": [[6.119, 10.505, 0.559], [1.207, 10.007, 2.169], [8.187, 8.289, 7.47], [1.656, 6.927, 2.661], [8.934, 3.539, 2.647], [0.351, 6.857, 6.295], [5.631, 8.912, 3.135], [11.189, 3.728, 10.841], [4.409, 6.412, 3.82], [10.523, 9.312, 8.624], [9.918, 5.825, 1.406], [10.342, 11.231, 3.554], [10.016, 10.594, 0.991], [1.082, 1.986, 8.835], [7.542, 5.764, 3.261], [6.16, 0.624, 9.663], [5.458, 9.664, 8.216], [8.975, 4.839, 5.552], [0.987, 9.276, 10.794], [10.739, 9.214, 6.159], [2.932, 9.242, 4.34], [10.009, 8.595, 2.747], [1.974, 9.026, 7.574], [1.312, 1.389, 3.056], [8.527, 10.822, 5.582], [2.271, 2.795, 0.016], [10.649, 1.847, 1.026], [10.38, 6.417, 4.046], [3.816, 6.461, 7.612], [11.064, 3.349, 4.996], [10.665, 0.47, 10.021], [10.045, 8.009, 10.973], [5.397, 8.492, 5.724], [4.336, 0.093, 4.917], [11.131, 4.474, 7.301], [4.958, 3.617, 7.283], [4.62, 2.287, 1.189], [4.285, 1.017, 7.532], [7.479, 1.441, 1.103], [5.745, 5.319, 9.087], [6.497, 6.124, 5.805], [1.451, 5.131, 4.632], [0.444, 3.936, 2.352], [3.723, 10.375, 10.382], [1.857, 2.224, 5.702], [0.79, 6.913, 9.16], [8.462, 9.88, 10.328], [3.155, 5.208, 10.218], [3.011, 8.255, 0.719], [7.999, 6.294, 10.114], [8.446, 2.207, 4.805], [6.908, 1.768, 7.014], [7.842, 7.942, 1.397], [3.107, 3.608, 3.619], [6.276, 8.356, 10.264], [7.172, 3.045, 9.282], [6.083, 0.266, 3.171], [4.432, 3.018, 9.743], [3.779, 10.916, 1.84], [7.904, 8.076, 4.126], [8.687, 0.008, 8.046], [6.15, 3.506, 4.244], [5.754, 4.544, 0.343], [2.305, 3.97, 7.652], [10.303, 1.865, 7.028], [1.375, 0.414, 0.345], [8.58, 3.782, 11.288], [3.143, 5.093, 1.444]], "Ta": [[5.507, 2.095, 8.399], [6.107, 7.3, 4.479], [7.038, 4.631, 10.341], [5.537, 10.134, 10.03], [1.26, 3.079, 3.849], [4.314, 10.149, 3.502], [0.752, 2.834, 7.162], [5.812, 0.826, 1.446], [9.195, 9.733, 7.131], [3.878, 3.779, 0.192], [7.895, 4.023, 4.164], [10.511, 9.924, 10.588], [0.487, 8.048, 7.769], [8.617, 1.273, 6.384], [10.097, 3.927, 1.191], [2.831, 5.633, 3.259], [2.48, 9.987, 0.569], [0.687, 1.986, 10.702], [10.869, 5.22, 5.538], [0.057, 0.259, 2.104], [8.134, 8.034, 10.915], [3.792, 4.843, 8.407], [9.058, 6.976, 2.795]]}}, "structure_relaxed_by_dft": {"cubic_cell_side_angstrom": 11.303, "positions_angstrom": {"La": [[6.275, 7.155, 7.728], [1.212, 6.295, 0.069], [4.348, 2.348, 5.352], [3.916, 9.958, 6.759], [8.239, 10.205, 2.9], [0.576, 8.565, 4.041], [8.433, 1.331, 10.416]], "O": [[6.163, 10.295, 0.616], [1.187, 9.956, 2.049], [8.272, 8.22, 7.193], [1.608, 6.868, 2.638], [8.855, 3.848, 2.915], [0.354, 6.955, 6.326], [5.525, 8.804, 3.098], [11.203, 3.883, 10.992], [4.393, 6.4, 3.801], [10.418, 9.286, 8.535], [9.958, 5.837, 1.354], [10.332, 11.099, 3.493], [9.951, 10.632, 0.903], [1.054, 2.153, 8.9], [7.402, 5.892, 3.162], [6.122, 0.613, 9.818], [5.682, 9.604, 8.178], [8.993, 5.055, 5.741], [0.976, 9.616, 10.423], [10.824, 9.365, 6.076], [2.904, 9.172, 4.314], [10.005, 8.555, 2.617], [2.018, 9.114, 7.594], [1.222, 1.38, 3.1], [8.5, 10.935, 5.46], [2.275, 2.844, 0.08], [10.556, 1.898, 1.08], [10.383, 6.437, 4.042], [3.956, 6.441, 7.565], [11.039, 3.421, 5.119], [10.604, 0.598, 9.995], [10.105, 8.084, 10.949], [5.516, 8.313, 5.732], [4.247, 0.032, 4.915], [11.159, 4.553, 7.404], [5.011, 3.536, 7.3], [4.685, 2.233, 1.096], [4.245, 0.919, 7.582], [7.514, 1.216, 1.241], [5.801, 5.276, 9.057], [6.577, 5.851, 5.544], [1.463, 5.142, 4.679], [0.37, 3.923, 2.457], [3.854, 10.18, 10.344], [1.811, 2.169, 5.715], [0.851, 6.965, 9.188], [8.343, 9.82, 10.236], [3.168, 5.161, 10.177], [2.663, 8.151, 0.535], [8.138, 6.19, 10.041], [8.321, 2.582, 5.073], [6.831, 1.609, 7.077], [7.849, 7.873, 1.34], [3.068, 3.571, 3.652], [6.317, 8.148, 10.203], [7.176, 3.007, 9.291], [5.95, 0.177, 3.145], [4.425, 3.0, 9.733], [3.741, 10.809, 1.738], [7.913, 8.128, 4.052], [8.718, 11.291, 7.977], [6.002, 3.514, 4.249], [5.759, 4.598, 0.346], [2.378, 3.975, 7.541], [10.28, 1.905, 7.074], [1.363, 0.511, 0.377], [8.515, 3.687, 0.097], [3.125, 5.036, 1.465]], "Ta": [[5.484, 1.988, 8.447], [6.132, 7.275, 4.317], [7.069, 4.603, 10.338], [5.689, 9.975, 10.024], [1.236, 3.06, 3.94], [4.247, 10.114, 3.441], [0.711, 2.888, 7.176], [5.762, 0.696, 1.388], [9.201, 9.751, 6.938], [3.918, 3.781, 0.199], [7.613, 4.347, 4.45], [10.432, 10.001, 10.436], [0.537, 8.118, 7.815], [8.58, 1.324, 6.402], [9.969, 3.879, 1.414], [2.803, 5.61, 3.273], [2.41, 9.927, 0.391], [0.657, 2.115, 10.758], [10.848, 5.304, 5.627], [0.07, 0.243, 2.044], [8.195, 7.942, 10.853], [3.844, 4.813, 8.371], [9.089, 6.941, 2.754]]}}, "run_times": ["melt and quench on the learned potential PET-MAD-S 1.6 (with VASP's single points, to correct its pressure), 6 runs (98 atoms): 5,559 to 6,025 s each on 4 vCPUs (AMD EPYC).", "r²SCAN+rVV10 relaxation in VASP, 6 runs (98 atoms): 1,122 to 6,409 s each on 16 vCPUs (AMD EPYC).", "r²SCAN response to a field in VASP, 4 runs (98 atoms): 1,746 to 3,825 s each on 16 vCPUs (AMD EPYC, Intel Xeon).", "r²SCAN+rVV10 force constants in VASP, 4 runs (98 atoms): 890 to 1,407 s each on 16 vCPUs (AMD EPYC, Intel Xeon).", "r²SCAN+rVV10 elastic constants in VASP, 6 runs (98 atoms): 1,095 to 2,349 s each on 16 vCPUs (AMD EPYC, Intel Xeon).", "HSE06 levels in VASP, 4 runs (98 atoms): 413 to 500 s each on 16 vCPUs (AMD EPYC).", "r²SCAN optical spectrum in VASP, 4 runs (98 atoms): 1,024 to 1,294 s each on 16 vCPUs (AMD EPYC)."]}